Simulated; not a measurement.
{"formula": "ScCl3", "space_group": "R-3", "property": "orbital make-up of the electronic states", "method": {"name": "r²SCAN+rVV10, with Löwdin's projections of the states", "program": "our DFT code", "known_error": "In our tests on 61 crystals, our DFT code and VASP agreed within 0.05 eV on a centre and 1 point on a share nine times in ten, but another choice of orbitals often changes a share by 10 to 60% of itself, and typically moves a centre by 0.1 eV, or by 0.3 for an early metal's d and 0.7 for a metal's p."}, "notes": ["Our DFT code projects the states on free atoms' orbitals, made orthogonal by Löwdin's method, and our own script averages over energy, so counts and shares are approximate.", "A shell's centre is the mean energy of the middle 80% of its filled states, over all its element's atoms, and its marks are the means around their 10% and 90% points. Its count includes its share of the bonds, so a formally empty shell has one too.", "Energies are from the valence-band top, and states are counted down to −17 eV. A shell may have gaps between its marks, so its centre is a mean and needn't be a level. Weight in a distant band can pull a mark far out, and the centre too.", "The shares of the highest filled and the lowest empty state are means over any states that are degenerate with them. Those within 0.3 eV can differ, since a flatter band nearby can outweigh that state.", "The rest of the states lies in shells that aren't named, such as most elements' outer s, or in no orbital, as between the atoms. Most metals' empty p shells aren't projected on, so their neighbours' counts and shares take in part of that weight.", "The d shell of Sc is wide enough to take in part of the neighbours' states, so its weight in the filled states can be too high.", "The remaining notes are on the crystal's structure and ground state.", "The gap of a halide in r²SCAN+rVV10 is typically 25 to 35% too narrow, by our tests."], "values": {"filled_shells": {"Sc 3d": {"electrons_per_atom": 1.5, "centre_eV": null, "lower_mark_eV": null, "upper_mark_eV": -0.8}, "Cl 3p": {"electrons_per_atom": 5.4, "centre_eV": -1.42, "lower_mark_eV": -2.6, "upper_mark_eV": -0.3}}, "shares_within_0.3_eV_of_the_valence_band_top_percent": {"Cl 3p": 98, "Sc 3d": 2, "the rest": 1}, "shares_within_0.3_eV_of_the_conduction_band_bottom_percent": {"Sc 3d": 88, "Cl 3p": 9, "the rest": 3}, "shares_of_the_highest_filled_state_percent": {"Cl 3p": 99, "the rest": 1}, "shares_of_the_lowest_empty_state_percent": {"Sc 3d": 85, "Cl 3p": 11, "the rest": 4}}, "structure": {"cell": {"a": 6.346, "c": 17.579}, "sites": [["Sc", "6c", 0, 0, 0.1665], ["Cl", "18f", -0.0005, 0.3555, 0.5803]], "relaxed_in": "r²SCAN+rVV10", "starting_structure": "a measured one from the Crystallography Open Database"}, "ground_state": {"method": "r²SCAN+rVV10", "program": "our DFT code", "energy_above_hull_meV_per_atom": 0, "magnetic_order": "none"}, "notes_on_the_results": {"notes": ["Part of Sc 3d lies far down, among the s bands, which pull its lower mark down to −10.7 eV, and can pull its centre too, which comes out at −2.47 eV, so neither is given as a value."]}, "run_times": {"this_property": ["Our DFT code, r²SCAN+rVV10 single point with density of states (8 atoms, 5×5×5 k-mesh, 11×11×11 k-mesh for the density of states): 20 s on 16 vCPUs (AMD EPYC)."]}}